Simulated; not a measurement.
{"formula": "Ti4V2Al3N3", "space_group": "C2/c", "property": "Bader charges", "method": {"name": "r²SCAN, with Bader's analysis of the density", "program": "our DFT code", "known_error": "In our tests on over 100 crystals, our DFT code's and VASP's mean charges of an element differed by 0.01 e in the median, and by about 0.3 e at most, in perchlorates, where our DFT code's match a calculation with all the electrons."}, "notes": ["A Bader charge is not an oxidation state: in a salt it's usually smaller, and in an alloy it also counts how the atoms share the space.", "Our own script averages the atoms' charges, and gives any maximum of the density on a bond between two like atoms of a non-metal or metalloid to those atoms.", "Electrons between the atoms, as in an electride, count as an atom's unless the density has a maximum there."], "caution": "The crystal's structure or ground state is in some doubt; see the notes after the results.", "values": {"mean_charges_e": {"Ti": 1.38, "V": 0.9, "Al": -0.63, "N": -1.81}, "mean_basin_volumes_Å3": {"Ti": 9.9, "V": 11.2, "Al": 18.8, "N": 10.5}}, "structure": {"cell": {"a": 8.778, "b": 5.077, "c": 13.764, "beta": 102.29}, "sites": [["Ti", "8f", 0.1127, 0.0835, 0.0877], ["Ti", "8f", 0.2212, 0.0826, 0.4123], ["V", "8f", 0.0552, 0.4175, 0.9165], ["Al", "4e", 0, 0.899, 0.25], ["Al", "8f", 0.1583, 0.4245, 0.2499], ["N", "4c", 0.25, 0.25, 0], ["N", "8f", 0.0831, 0.2507, 0.4999]], "relaxed_in": "r²SCAN", "starting_structure": "a calculated one from the Open Quantum Materials Database"}, "ground_state": {"method": "r²SCAN", "program": "our DFT code", "energy_above_hull_meV_per_atom": 45, "magnetic_order": "antiferromagnetic"}, "notes_on_the_results": {"notes": ["The remaining notes are on the crystal's structure and ground state.", "Only some starts reach its moments, and DFT often gives such a metal moments that the real one lacks, so this one's may not be real."]}, "run_times": {"this_property": ["Our DFT code, r²SCAN single point with Bader charges (48 atoms, 150 k-points, spin-polarised): 3.9 min on 16 vCPUs (AMD EPYC)."]}}